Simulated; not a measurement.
{"formula": "MoF4", "space_group": "Fmmm", "property": "relaxed structure and formation energy", "method": {"name": "r²SCAN+U+rVV10 (U = 2.7 eV on Mo)", "program": "dft", "known_error": "On oxides and halides with a U in our tests, it missed measured formation enthalpies by 0.03 eV per atom and volumes by 2% on average; but in 131 F-rich crystals, r²SCAN+rVV10, mostly without a U, made every volume smaller than the measured one, by 6% on average. Its competing phases and elements may have used any of our builds. Put on one zero, their energies agreed within 0.13 meV per atom in nine of ten, but about one magnetic run in fifty ended in another state."}, "notes": ["The hull is built from a list of measured and predicted phases of these elements, in the same method. Most of those were relaxed by a learned potential and then loosely by DFT, which in a few left the potential's cell as it was.", "The energies of the metals with a U, and of O₂, F₂ and Cl₂, each have a shift that is fitted to measured formation enthalpies.", "In our tests on fluorides of Cr and Co, the method favoured the metal's higher valence by about 0.2 eV per metal atom, which bears on the energy above the hull.", "A label such as F1 counts that element's sites, in the structure's order.", "The formation energy is relative to Mo's fitted energy and F₂'s fitted energy.", "Its gap is called direct or indirect in the zone of the magnetic cell, which is twice as large as the crystal's primitive cell and folds its bands.", "r²SCAN+U+rVV10 can choose the wrong magnetic order, or give one to a crystal that really has none.", "With a U, an order of the d orbitals can distort a crystal far more than it really does."], "caution": "Some of these results are doubtful; see the notes after them.", "structure": {"cell": {"a": 5.615, "b": 5.776, "c": 7.725}, "sites": [["Mo", "4a", 0, 0, 0], ["F", "8e", 0.25, 0.25, 0], ["F", "8i", 0, 0, 0.2434]], "relaxed_in": "r²SCAN+U+rVV10 (U = 2.7 eV on Mo)", "before_relaxation": {"source": "a calculated one from the Open Quantum Materials Database", "space_group": "I4/mmm", "cell": {"a": 3.981, "c": 7.33}, "sites": [["Mo", "2a", 0, 0, 0], ["F", "4c", 0, 0.5, 0], ["F", "4e", 0, 0, 0.2588]]}}, "values": {"formation_energy_eV_per_atom": -2.645, "energy_above_hull_meV_per_atom": 42, "band_gap_eV": 1.47, "gap_is_direct": false, "least_direct_gap_eV": 1.65, "density_g_per_cm3": 4.56, "volume_Å3_per_atom": 12.53, "magnetic_order": "antiferromagnetic", "kind_of_order_is_decided_in_this_method": true, "net_moment_μB_per_formula_unit": 0.0, "dimensions_of_bonding": 2, "is_polar": false, "nearest_neighbours_Å": {"Mo–F": 1.88}, "neighbours": {"Mo": "6 F (2 at 1.88 and 4 at 2.01 Å) [MoF₆ octahedron]", "F1": "2 Mo at 2.01 Å (180° apart)", "F2": "1 Mo at 1.88 Å"}, "lowest_mixture_of_other_formulas": [{"formula": "MoF5", "space_group": "C2/m", "share_of_atoms": 0.6, "formation_energy_eV_per_atom": -2.616, "structure_is_from": "the Materials Project"}, {"formula": "MoF3", "space_group": "R-3c", "share_of_atoms": 0.4, "formation_energy_eV_per_atom": -2.793, "structure_is_from": "the Materials Project"}], "energy_above_that_mixture_meV_per_atom": 42}, "notes_on_the_results": {"notes": ["DFT reaches this structure both by itself and after a learned potential has taken the relaxation's first steps. No distortion of lower symmetry was looked for, except any that an order of spins or orbitals brings, so the crystal may be unstable against one.", "The crystal's relaxation began in space group I4/mmm with 5 atoms in the primitive cell, and didn't keep that symmetry.", "Through its 6 F, Mo shares corners with 4 Mo (Mo–F–Mo 180°).", "The strongest bonds, judged by their lengths, form layers, and the shortest contact between those is F–F at 2.81 Å.", "Another structure of this formula, one built by analogy with a form of CrF₄, in space group C2/c, lies 28 meV per atom below the crystal. That structure has a formation energy of −2.673 eV per atom and 13.1 Å³ per atom, and is listed with 40 atoms in its primitive cell. On its own mesh of k-points, that structure's gap is 2.2 eV in r²SCAN+U+rVV10 (a full calculation may find another magnetic order, and a gap that differs by about 1 eV).", "Occupations of the d shells' natural orbitals, out of 1 for each spin, with U = 2.7 eV on Mo: Mo, majority 0.97 × 2, 0.31, 0.25, 0.23 and minority 0.29, 0.22, 0.20, 0.17, 0.12.", "The electrons with a U may settle in several states, and this is the lowest that a search found in this cell. The orbitals with a U have less symmetry than the starting structure, and the atoms were free to follow.", "The gap in r²SCAN+U+rVV10 may be too narrow, but a U on Mo or W can also open a gap in a crystal that is really a metal."]}, "run_times": {"relaxation_and_ground_state": ["The learned potential PET-MAD, first guess at the structure, which DFT may not use (5 atoms): 13 s on 4 vCPUs (Intel Xeon).", "r²SCAN+U+rVV10 single point, 2 runs (5 atoms, spin-polarised): 8 s (144 k-points) and 11 s (128 k-points) on 4 vCPUs (Intel Xeon).", "r²SCAN+U+rVV10 search for the lowest filling of the orbitals, 5 runs (spin-polarised, light settings): from 9 s (10 atoms, 3×3×3 k-mesh) to 59 s (5 atoms, 45 k-points) on 4 vCPUs (Intel Xeon), summing to 3.0 min.", "r²SCAN+U+rVV10 single point, 25 runs: from 5 s (5 atoms, 128 k-points, spin-polarised) to 15 s (5 atoms, 600 k-points, spin-polarised) on 4 vCPUs (Intel Xeon), summing to 3.4 min.", "r²SCAN+U+rVV10 single point, 4 runs (spin-polarised, light settings): from 5 s (20 atoms, 72 k-points) to 13 s (10 atoms, 144 k-points) on 16 vCPUs (Intel Xeon), summing to 33 s.", "r²SCAN+U+rVV10 relaxation, 4 runs (5 atoms): from 8 s (128 k-points, spin-polarised, 2 steps) to 25 s (245 k-points, spin-polarised, 8 steps) on 4 vCPUs (Intel Xeon), summing to 65 s.", "r²SCAN+U+rVV10 relaxation, 6 runs (spin-polarised): from 5 s (5 atoms, 288 k-points, 2 steps) to 13 s (10 atoms, 80 k-points, 7 steps) on 16 vCPUs (Intel Xeon), summing to 46 s.", "r²SCAN+U+rVV10 single point with band energies, 3 runs (10 atoms, 320 k-points, spin-polarised): from 5 s (bands at 29 k-points) to 8 s (bands at 8 k-points) on 16 vCPUs (Intel Xeon), summing to 21 s.", "Together these used 59 vCPU-minutes."]}}